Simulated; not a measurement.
{"formula": "La6Mg22Al", "space_group": "Fm-3m", "property": "Raman spectrum", "method": {"name": "harmonic modes at Γ, from force constants by perturbation theory in r²SCAN", "program": "The DFT code, with our own scripts for the modes and their symmetries", "known_error": "In our tests on 8 metals, half of 23 measured Raman lines were met within 2.1%, but three were 13 to 15% off."}, "notes": ["The lines' areas aren't calculated.", "The k-points can move a metal's low modes far: in our tests a denser mesh raised one by half in one metal, and made a large imaginary one real in another."], "caution": "Some of these results are doubtful; see the notes after them.", "structure": {"cell": {"a": 14.513}, "sites": [["La", "24e", 0.3001, 0, 0], ["Mg", "24d", 0, 0.25, 0.25], ["Mg", "32f", 0.1193, 0.1193, 0.1193], ["Mg", "32f", 0.3275, 0.3275, 0.3275], ["Al", "4a", 0, 0, 0]], "relaxed_in": "r²SCAN", "starting_structure": "a calculated one from the Materials Project"}, "values": {"lines_allowed_by_symmetry": 11, "strongest_line_cm-1": null, "strongest_line_percent_of_area": null, "strongest_line_efficiency_1e-9_per_cm_per_sr": null, "total_efficiency_1e-9_per_cm_per_sr": null, "lines": [{"frequency_cm-1": 33, "symmetry": "Eg", "kinetic_energy_and_motion": "La 94%"}, {"frequency_cm-1": 60, "symmetry": "A1g", "kinetic_energy_and_motion": "La 99%"}, {"frequency_cm-1": 78, "symmetry": "T2g", "kinetic_energy_and_motion": "La 93%"}, {"frequency_cm-1": 154, "symmetry": "T2g", "kinetic_energy_and_motion": "Mg 94%"}, {"frequency_cm-1": 165, "symmetry": "T2g", "kinetic_energy_and_motion": "Mg 99%"}, {"frequency_cm-1": 176, "symmetry": "Eg", "kinetic_energy_and_motion": "Mg 94%"}, {"frequency_cm-1": 184, "symmetry": "T2g", "kinetic_energy_and_motion": "Mg 100%"}, {"frequency_cm-1": 193, "symmetry": "A1g", "kinetic_energy_and_motion": "Mg 100%"}, {"frequency_cm-1": 216, "symmetry": "A1g", "kinetic_energy_and_motion": "Mg 100%"}, {"frequency_cm-1": 226, "symmetry": "Eg", "kinetic_energy_and_motion": "Mg 100%"}, {"frequency_cm-1": 233, "symmetry": "T2g", "kinetic_energy_and_motion": "Mg 100%"}], "optical_modes_by_where_symmetry_allows_them": {"Raman": "3A1g + 3Eg + 5T2g", "infrared": "9T1u", "neither Raman nor infrared": "3A2u + 3Eu + 3T1g + 5T2u"}}, "ground_state": {"method": "r²SCAN", "program": "dft", "energy_above_hull_meV_per_atom": 49, "magnetic_order": "none"}, "notes_on_the_results": {"notes": ["In r²SCAN the crystal has no gap, so any laser would be in resonance.", "A separate calculation of its harmonic spectrum, by frozen waves, found no imaginary mode at its own wavevectors."]}, "run_times": {"this_property": ["r²SCAN DFPT Γ-point phonons with their ground state (29 atoms, 5×5×5 k-mesh): 66 min on 16 vCPUs (AMD EPYC)."]}}